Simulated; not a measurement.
{"formula": "Fr2KYAt6", "space_group": "Fm-3m", "property": "refractive index and optical absorption", "method": {"name": "r²SCAN with spin–orbit coupling, by independent particles, with the shift that would give HSE06's gap without the coupling, and without excitons, local fields or phonons", "program": "dft", "known_error": "In our tests it missed 15 measured gaps of compounds of Tl, Pb or Bi by 0.4 eV on average, mostly too low, and eight refractive indices were 4% too high."}, "notes": ["Each transition is smeared by 0.1 eV, which limits how well an onset is placed.", "The onsets rest on HSE06's gap, which is too narrow in such halides, and leave out excitons, which lower a real edge and so take back part of that error. In our tests on five, that gap lay from 1.5 eV under the measured edge of absorption to 0.3 above it.", "The remaining notes are on the crystal's structure and ground state.", "Nearly all the compounds of At and Fr from which the hull is built are copies of like elements' compounds, so a missing competing phase is likelier than usual.", "Spin–orbit coupling, left out unless a result names it, is strong in At. In our r²SCAN tests it raised four astatides' formation energies by 0.2 eV per At atom, lowered KAtF₄'s by as much, and narrowed the astatides' gaps by up to 0.9 eV.", "The gap in r²SCAN+rVV10 is typically 20 to 30% too narrow, by our tests.", "With spin–orbit coupling a gap in r²SCAN+rVV10 is usually too narrow, so it needn't be nearer the real one than the gap without."], "structure": {"cell": {"a": 12.836}, "sites": [["Fr", "8c", 0.25, 0.25, 0.25], ["K", "4a", 0, 0, 0], ["Y", "4b", 0.5, 0.5, 0.5], ["At", "24e", 0.26, 0, 0]], "relaxed_in": "r²SCAN+rVV10", "starting_structure": "a guess, made by putting other elements into another crystal's structure, with its cell estimated from like compounds, by learned potentials and a fit to DFT's volumes"}, "values": {"refractive_index_at_long_wavelengths": 2.02, "electronic_permittivity": 4.09, "refractive_index_at_589_nm": 2.17, "abbe_number": 7.6, "onset_of_direct_absorption_at_1_per_μm_eV": 2.9, "onset_above_band_gap_eV": 0.0, "onset_of_direct_absorption_at_10_per_μm_eV": 3.12, "direct_absorption_at_589_nm_per_μm": 0, "efficiency_of_an_ideal_solar_cell_0.5_μm_thick_by_direct_absorption_percent": 5.7}, "ground_state": {"method": "r²SCAN+rVV10", "program": "dft", "energy_above_hull_meV_per_atom": 45, "magnetic_order": "none"}, "notes_on_the_results": {"notes": ["Every transition is moved up by 0.24 eV, which without the coupling would make the least direct gap 3.55 eV, as in HSE06. The coupling narrows r²SCAN's least direct gap by 0.64 eV, to 2.66 eV, which the shift makes 2.90 eV. It narrows r²SCAN's band gap by 0.64 eV, and the same change turns the 3.55 eV in HSE06 into 2.90 eV.", "Up to 10 eV, the mean ε₂, smoothed by 0.1 eV, has peaks of 3.2 at 3.7 eV and 4.7 at 6.5 eV.", "Sunlight (AM1.5G) offers 2.4 mA/cm² above the band gap of 2.90 eV, of which a film 500 nm thick on a mirror, with no reflection at its front, absorbs 2.4. With only the radiative loss of a perfect absorber with that gap, a film's efficiency would be 5.7%.", "Without the coupling, by the same functional and shift, absorption would reach 1 per μm at 3.69 eV, which is 0.14 eV above its band gap of 3.55 eV; the index at 589 nm would be 2.06; the Abbe number would be 13.4; a film's efficiency would be 0.7%."]}, "run_times": {"this_property": ["r²SCAN single point, 2 runs (10 atoms): 16 s (16 k-points) and 28 s (4×4×4 k-mesh) on 4 vCPUs (Intel Xeon).", "r²SCAN single point with band energies, 2 runs (10 atoms, 16 k-points): 23 s (bands at 7 k-points) and 46 s (bands at 23 k-points) on 4 vCPUs (Intel Xeon).", "HSE06 single point with band energies (10 atoms, 2×2×2 k-mesh, bands at 1 k-point): 13 s on 32 vCPUs (Intel Xeon).", "r²SCAN+SOC single point with band energies (10 atoms, 16 k-points, with a search for the band edges over many further k-points): 6.6 min on 16 vCPUs (Intel Xeon).", "r²SCAN+SOC single point with independent-particle optics (10 atoms, 3×3×3 k-mesh, 15×15×15 k-mesh for the optics, 180 empty bands): 51 min on 32 vCPUs (Intel Xeon).", "r²SCAN single point with independent-particle optics (10 atoms, 3×3×3 k-mesh, 15×15×15 k-mesh for the optics, 90 empty bands): 6.9 min on 16 vCPUs (Intel Xeon).", "r²SCAN single point with independent-particle optics (10 atoms, 3×3×3 k-mesh, 90 empty bands, k·p interpolation between the k-points): 8.1 min on 4 vCPUs (Intel Xeon).", "Together these used 32 vCPU-hours."]}}